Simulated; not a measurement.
{"formula": "Na2UTiO6", "space_group": "R3", "property": "spin–orbit splittings at the band edges", "method": {"name": "r²SCAN with spin–orbit coupling", "program": "dft", "known_error": "In our tests on 11 semiconductors with no atom heavier than tellurium, r²SCAN's split-off energies were typically 5% under the measured ones (in Carrier and Wei, arXiv:cond-mat/0403409), while its gaps are usually too narrow, and its spin splittings have had only one test against measurement (Sakano et al., arXiv:1205.3005)."}, "notes": ["The bands, and so the gap, were made self-consistent with spin–orbit coupling, with no atom moved.", "Coordinates of k are in the reciprocal axes of the conventional cell.", "The remaining notes are on the crystal's structure and ground state.", "Where empty 5f levels set the gap, that in r²SCAN can be far narrower than a hybrid functional's, and we haven't tested it against measurement.", "With spin–orbit coupling a gap in r²SCAN is usually too narrow, so it needn't be nearer the real one than the gap without."], "caution": "Some of these results are doubtful; see the notes after them.", "structure": {"cell": {"a": 5.457, "c": 15.555}, "sites": [["Na", "3a", 0, 0, 0], ["Na", "3a", 0, 0, 0.2757], ["U", "3a", 0, 0, 0.4829], ["Ti", "3a", 0, 0, 0.7974], ["O", "9b", 0.0549, 0.7184, 0.4035], ["O", "9b", 0.0597, 0.3587, 0.5447]], "relaxed_in": "r²SCAN", "starting_structure": "a calculated one, made by putting other elements into a structure from the Materials Project or the Crystallography Open Database and relaxing it with the learned potential PET-OMat"}, "values": {"r²SCAN_gap_without_the_coupling_eV": 2.46, "r²SCAN_gap_with_the_coupling_eV": 2.07, "valence_top_at": "near k = (0.33, 0.33, 0)", "conduction_bottom_at": "near k = (0.04, 0.04, 0)", "valence_spin_splitting_meV": 280, "conduction_spin_splitting_meV": 10, "conduction_spin_splitting_coefficient_α_eV_Å": 0.05}, "ground_state": {"method": "r²SCAN", "program": "dft", "energy_above_hull_meV_per_atom": 27, "magnetic_order": "none"}, "notes_on_the_results": {"notes": ["r²SCAN's gap with the coupling, 2.07 eV, is well under HSE06's with spin–orbit coupling, 3.62, which can make the spin splittings many times too large.", "Without the coupling, neither edge is a threefold level that lies clear of the other bands, so no split-off energy is given.", "Spins at the valence edge: the band's two branches lie 278 meV apart, with their spins along [0 0 1]. The edge is a valley away from the k-points at which time reversal makes them meet, so it has no linear coefficient. Of such points the band comes nearest to the edge at the zone-boundary point k = (0, 0.5, 1), 138 meV lower, near which its branches part by 2αk, with α of 0.61 eV Å along [3 −1 0], 0.07 roughly along [2 3 0], and next to nothing at right angles to both.", "Spins at the conduction edge: the band's two branches lie 9.6 meV apart. The edge lies 0.096 Å⁻¹ from Γ, where time reversal makes them meet, and 2.0 meV lower than the band there. Near Γ they part by 2αk, with a linear coefficient α of 0.05 eV Å across [0 0 1] and next to nothing along it. The spins mix Rashba's pattern with a radial one. Their component along any one axis makes up at most 50% of their squared length, with each direction of k weighted by its splitting squared. Rashba's pattern makes up 79% of the spins' squared length, with the same weights."]}, "run_times": {"this_property": ["r²SCAN+SOC single point with band energies (10 atoms, 81 k-points, with a search for the band edges over many further k-points): 29 s on 16 vCPUs (Intel Xeon)."]}}